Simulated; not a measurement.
{"formula": "Fe4Ni15Si", "space_group": "P4/mmm", "property": "relaxed structure and formation energy", "method": {"name": "r²SCAN", "program": "dft", "known_error": "On magnetic metals in our tests, it missed measured formation enthalpies by 0.08 eV per atom and volumes by 2% on average. Its competing phases and elements may have used any of our builds. Put on one zero, their energies agreed within 0.13 meV per atom in nine of ten, but about one magnetic run in fifty ended in another state."}, "notes": ["A learned potential took the relaxation's first steps, and DFT finished it. No distortion of lower symmetry was looked for, except any that an order of spins or orbitals brings, so the crystal may be unstable against one.", "The hull is built from a list of measured and predicted phases of these elements, in the same method. Most of those were relaxed by a learned potential and then loosely by DFT, which in a few left the potential's cell as it was.", "In our tests the cohesive energies of 22 transition metals missed by 0.4 eV per atom on average, and a compound carries its elements' errors in proportion.", "The states at the Fermi level are averaged over about 0.1 eV.", "A label such as Fe1 counts that element's sites, in the structure's order.", "The formation energy is relative to ferromagnetic bcc Fe, ferromagnetic fcc Ni and diamond Si.", "Our list of phases has no other structure of this formula, so none was compared.", "r²SCAN puts the magnetic metals Cr, Fe and Co too low in energy beside many of their compounds, so one that has been made can seem unstable, most of all where that element is among its competing phases. In our tests, the formation energies of CoSb, Co₂P, Zr₂Co, HfCo₂, FeGe, FeSi and Cr₃Si lay about 0.1 to 0.2 eV per atom above measured ones, but those of Pt's alloys with Cr or Fe (CrPt₃, FePt, FePt₃ and Fe₃Pt) lay about as far below.", "r²SCAN can give a metal moments that are too large, or that the real one lacks, and can choose the wrong order."], "caution": "Some of these results are doubtful; see the notes after them.", "structure": {"cell": {"a": 3.509, "c": 17.495}, "sites": [["Fe", "2g", 0, 0, 0.1986], ["Fe", "2g", 0, 0, 0.3993], ["Ni", "1c", 0.5, 0.5, 0], ["Ni", "2e", 0, 0.5, 0.5], ["Ni", "2h", 0.5, 0.5, 0.1981], ["Ni", "2h", 0.5, 0.5, 0.3994], ["Ni", "4i", 0, 0.5, 0.0978], ["Ni", "4i", 0, 0.5, 0.2988], ["Si", "1a", 0, 0, 0]], "relaxed_in": "r²SCAN", "before_relaxation": {"source": "a calculated one from the Alexandria database", "space_group": "P4/mmm", "cell": {"a": 3.542, "c": 17.615}, "sites": [["Fe", "2g", 0, 0, 0.1989], ["Fe", "2g", 0, 0, 0.3995], ["Ni", "1c", 0.5, 0.5, 0], ["Ni", "2e", 0, 0.5, 0.5], ["Ni", "2h", 0.5, 0.5, 0.1988], ["Ni", "2h", 0.5, 0.5, 0.3996], ["Ni", "4i", 0, 0.5, 0.0982], ["Ni", "4i", 0, 0.5, 0.2993], ["Si", "1a", 0, 0, 0]]}}, "values": {"formation_energy_eV_per_atom": -0.183, "energy_above_hull_meV_per_atom": 9, "cohesive_energy_eV_per_atom": 4.84, "band_gap_eV": 0.0, "states_at_fermi_level_per_eV_per_atom": 0.62, "unenhanced_sommerfeld_coefficient_mJ_per_K2_per_mol_of_atoms": 1.45, "density_g_per_cm3": 8.73, "volume_Å3_per_atom": 10.77, "magnetic_order": "ferromagnetic", "kind_of_order_is_decided_in_this_method": false, "net_moment_μB_per_formula_unit": 22.11, "dimensions_of_bonding": 3, "is_polar": false, "nearest_neighbours_Å": {"Ni–Ni": 2.45, "Ni–Si": 2.45, "Fe–Ni": 2.48}, "neighbours": {"Fe1 and Fe2": "12 Ni at 2.48 to 2.49 Å [cuboctahedron]", "Ni1": "8 Ni at 2.45 Å and 4 Si at 2.48 Å [cuboctahedron]", "Ni2, Ni3, Ni4 and Ni6": "8 Ni at 2.48 to 2.49 Å and 4 Fe at 2.48 to 2.49 Å [cuboctahedron]", "Ni5": "8 Ni (2 at 2.45 and 6 at 2.48 Å), 2 Si at 2.45 Å and 2 Fe at 2.49 Å [cuboctahedron]", "Si": "12 Ni (8 at 2.45 and 4 at 2.48 Å) [cuboctahedron]"}, "shortest_distances_of_other_pairs_Å": {"Fe–Si": 3.47, "Fe–Fe": 3.51, "Si–Si": 3.51}, "lowest_mixture_of_other_formulas": [{"formula": "FeNi3", "space_group": "Pm-3m", "share_of_atoms": 0.8, "formation_energy_eV_per_atom": -0.13, "structure_is_from": "the Materials Project"}, {"formula": "Ni3Si", "space_group": "Pm-3m", "share_of_atoms": 0.2, "formation_energy_eV_per_atom": -0.437, "structure_is_from": "the Materials Project"}], "energy_above_that_mixture_meV_per_atom": 9}, "notes_on_the_results": {"notes": ["The relaxed crystal is itself among the listed phases, one from Alexandria.", "The magnetic order is undecided, since the lowest states are too close to rank with confidence."]}, "run_times": {"relaxation_and_ground_state": ["The learned potential PET-OMat, first guess at the structure, which DFT may not use (20 atoms): 10 s on 4 vCPUs (AMD EPYC).", "r²SCAN single point, 8 runs (20 atoms): from 23 s (144 k-points, light settings) to 2.3 min (144 k-points, spin-polarised, light settings) on 4 vCPUs (Intel Xeon), summing to 7.2 min.", "r²SCAN single point, 26 runs (spin-polarised): from 12 s (20 atoms, 196 k-points, light settings) to 2.8 min (80 atoms, 64 k-points, light settings) on 16 vCPUs, summing to 26 min.", "r²SCAN relaxation, 2 runs (spin-polarised): 44 s (20 atoms, 256 k-points, 5 steps) and 2.5 min (40 atoms, 128 k-points, 4 steps) on 16 vCPUs (Intel Xeon).", "r²SCAN single point with band energies (20 atoms, 968 k-points, bands at 130 k-points, spin-polarised): 59 s on 16 vCPUs (AMD EPYC).", "Together these used 8.5 vCPU-hours."]}}